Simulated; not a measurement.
{"formula": "Mg7NiO8", "space_group": "P4/mmm", "property": "vacancy", "of": {"defect": "O vacancy", "site": ["O", "2e", 0, 0.5, 0.5], "charge": 0}, "method": {"name": "r²SCAN+U (U = 2.4 eV on Ni) supercell, relaxed in a fixed cell", "program": "dft", "known_error": ""}, "notes": ["It is in an antiferromagnetic supercell of 128 atoms that repeats every 11.9 Å.", "With a U, the energy of elemental O has a shift that is fitted to measured formation enthalpies.", "In the compound the chemical potential of O is at most its element's, and wherever it is lower, the vacancy costs less by as much.", "Only the neutral defect was calculated, though in a crystal with a gap a charged one may cost less.", "An element's sites are numbered in the order in which the structure lists them.", "The remaining notes are on the crystal's structure and ground state.", "In our tests on oxides of divalent Mn or Ni, the gap in r²SCAN with a U was mostly too narrow, by up to 1.8 eV.", "r²SCAN+U can choose the wrong magnetic order, or give one to a crystal that really has none."], "structure": {"cell": {"a": 4.203, "c": 8.399}, "sites": [["Mg", "1a", 0, 0, 0], ["Mg", "1b", 0, 0, 0.5], ["Mg", "1c", 0.5, 0.5, 0], ["Mg", "4i", 0, 0.5, 0.2513], ["Ni", "1d", 0.5, 0.5, 0.5], ["O", "2e", 0, 0.5, 0.5], ["O", "2f", 0, 0.5, 0], ["O", "2g", 0, 0, 0.2508], ["O", "2h", 0.5, 0.5, 0.2491]], "relaxed_in": "r²SCAN+U (U = 2.4 eV on Ni)", "starting_structure": "a calculated one, made by putting other elements into a structure from the Materials Project or the Crystallography Open Database and relaxing it with the learned potential PET-OMat"}, "values": {"formation_energy_with_its_atom_put_in_its_element_eV": 6.05, "element_as": "O₂'s fitted energy", "change_of_net_moment_muB": 0.0}, "ground_state": {"method": "r²SCAN+U", "program": "dft", "energy_above_hull_meV_per_atom": 1, "magnetic_order": "antiferromagnetic"}, "notes_on_the_results": {"notes": ["Of the sites that DFT relaxed, the cheapest is O1.", "Relaxing moves the nearest atoms: 4 Mg by 0.05 Å outwards; 2 Ni by 0.12 Å inwards.", "The crystal's gap in r²SCAN+U is 4.09 eV, and the vacancy leaves 2.0 electrons in it, about 1.6 eV above the valence band. Its empty levels lie down to about 0.2 eV under the conduction band, and further filled levels lie up to about 0.2 eV above the valence band.", "Taken as a simple anion's, the vacancy frees two electrons. A U can hold them on single atoms, so relaxations were started with them on chosen atoms, and with none chosen. In the lowest, they go partly to 2 Ni at 2.1 Å from the empty site. The moment within those atoms' spheres is 1.4 μB, against 1.7 in the crystal. Every start ended in that state. Other placements may be lower.", "A learned potential (PET-OMat) gave DFT its first guesses, and found no other low minimum by pushing the atoms around this vacancy. Also relaxed: O4, 0.73 eV higher (its largest move is Ni's 0.19 Å and its highest filled level lies about 2.3 eV above the valence band); O2, 1.47 eV higher (its largest move is Mg's 0.02 Å and its highest filled level lies about 2.4 eV above the valence band); O3, 1.50 eV higher (its largest move is Mg's 0.02 Å and its highest filled level lies about 2.4 eV above the valence band)."]}, "run_times": {"this_property": ["The learned potential PET-OMat, relaxations of a supercell with a vacancy (127 atoms, 4 defect positions): 38 s on 16 vCPUs (AMD EPYC).", "r²SCAN+U relaxation in a fixed cell, 11 runs (2×2×2 k-mesh, spin-polarised): from 48 s (128 atoms, 5 steps) to 5.2 min (127 atoms, 5 steps) on 16 vCPUs, summing to 19 min.", "r²SCAN+U single point, 2 runs (32 atoms, spin-polarised): 16 s (32 k-points) and 22 s (64 k-points) on 4 vCPUs (AMD EPYC).", "r²SCAN+U single point (127 atoms, 16 k-points, spin-polarised): 1.8 min on 16 vCPUs (AMD EPYC).", "Together these used 5.8 vCPU-hours.", "Its runs, timed or not, include those on the perfect crystal, but not any shared ones behind its element's energy."]}}